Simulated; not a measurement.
{"formula": "Nd2O2Se", "space_group": "P-3m1", "property": "elastic stiffness", "method": {"name": "r²SCAN, from the stresses under strains of about 1% with the atoms relaxed, at 0 K", "program": "our DFT code", "known_error": "In our tests of r²SCAN on semiconductors and insulators without moments, the bulk modulus was typically 6% from the measured one (167 crystals), and the shear modulus 4%, mostly too high (57)."}, "notes": ["The constants are the independent ones, in Voigt's notation, with x along a and y in the plane of a and b.", "The first three moduli are a polycrystal's, as Hill's means of Reuss's and Voigt's bounds, and they give the sound speeds and the Debye temperature. The hydrostatic bulk modulus is a single crystal's, in the limit of zero pressure. The minimum conductivity is Cahill's estimate of what vibrations alone would carry in the same solid fully disordered, at high temperature, and isn't the crystal's.", "An elastically stable crystal can still have unstable vibrations.", "With 4f held in the core, any softening from those electrons' order or their response to a strain is left out. In our tests on 19 such crystals of trivalent lanthanides, eight of them elements, the bulk modulus was typically 4% from the measured one.", "The remaining notes are on the crystal's structure and ground state.", "Nd is calculated as trivalent, with its 4f electrons held in the core, so their moment and levels are left out. Its PAW file is pslibrary's, regenerated with an added f projector that was set by agreement with VASP.", "The gap in r²SCAN is usually too narrow, but the 4f levels that are left out, above all Pr's and Tb's, can really lie inside a wide gap, and make the real one narrower still."], "caution": "The crystal's structure or ground state is in some doubt; see the notes after the results.", "structure": {"cell": {"a": 4.005, "c": 7.042}, "sites": [["Nd", "2d", "1/3", "2/3", 0.2885], ["O", "2d", "1/3", "2/3", 0.6255], ["Se", "1a", 0, 0, 0]], "relaxed_in": "r²SCAN", "starting_structure": "a measured one from the Crystallography Open Database"}, "values": {"bulk_modulus_GPa": 108, "shear_modulus_GPa": 57.6, "young_modulus_GPa": 147, "poisson_ratio": 0.27, "elastically_stable": true, "elastic_constants_GPa": {"C11": 177, "C12": 78.1, "C13": 69.8, "C33": 181, "C44": 67.7, "C14": -3.0}, "density_g_per_cm3": 6.78, "hydrostatic_bulk_modulus_GPa": 108, "bulk_modulus_bounds_GPa": [108, 108], "shear_modulus_bounds_GPa": [56.9, 58.2], "universal_anisotropy_index": 0.11, "bulk_over_shear_modulus": 1.87, "young_moduli_along_x_y_z_GPa": [133, 133, 143], "linear_compressibilities_along_x_y_z_per_TPa": [3.05, 3.05, 3.18], "longitudinal_sound_speed_km_per_s": 5.22, "transverse_sound_speed_km_per_s": 2.91, "mean_sound_speed_km_per_s": 3.24, "debye_temperature_K": 358, "minimum_lattice_thermal_conductivity_W_per_m_K": 0.85}, "ground_state": {"method": "r²SCAN", "program": "our DFT code", "energy_above_hull_meV_per_atom": 0, "magnetic_order_without_4f_moments": "none"}, "notes_on_the_results": {"notes": ["The remaining notes are on the crystal's structure and ground state.", "Learned potentials relaxed some other structures of this formula and put them higher, and DFT didn't calculate them, so one may still be lower."]}, "run_times": {"this_property": ["Our DFT code, r²SCAN relaxation in a fixed cell for the elastic constants, 4 runs (5 atoms, 196 k-points, 4 steps): 23 to 27 s each on 4 vCPUs (AMD EPYC), summing to 98 s."]}}